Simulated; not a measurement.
{"film": "amorphous In–Ga oxide (In:Ga = 2:1)", "defect": "two H in an oxygen vacancy", "series": "Pairs of H in oxygen vacancies in amorphous In–Ga oxide (In:Ga = 2:1), from site to site", "method": "Plane-wave PAW DFT in our DFT code, at the one k-point (¼, ¼, ¼) and at the film's own fixed lattice. r²SCAN found the structures, with the middle of a smooth cutoff at 330 eV in the searches and then at 540 eV. HSE06, DD-PBE0 and HISS are single points at those structures, at 510 eV. DD-PBE0 has 1/ε∞ = 0.259 of exact exchange, by the film's calculated ε∞, and HISS is a double range-separated hybrid. An even number of electrons was relaxed without spin, and then tested for a lower magnetic state in r²SCAN, but in the hybrids only at saddles with a narrow gap. \"HSE06, relaxed\" is no single point, but has each structure converged again in HSE06. At each charge DFT relaxed starting structures about the site, and for a full shell that stayed there a learned potential proposed more. The lowest form at the site was taken, which needn't be the lowest in the cell. Where hops were searched, it then settled, step by step, into any lower minimum that it reaches with its electrons kept, either over less than 0.2 eV or, if that minimum is no hop away, by a way no higher than its lowest hop. Values are for the settled form unless they say otherwise. At charge 0 only forms with both H on metals were searched, and others may lie lower. At +2, which was searched less widely, the pair is H₂, or one H on metal with a hydroxyl near it. A formation energy has the Fermi level at the conduction edge, counts O from ½O₂ and H from ½H₂ at rest, and has Kumagai and Oba's correction for a charge's images. A level (q/q′) is the Fermi level at which those charges tie. Levels are counted from the same method's conduction edge in the perfect cell, with its atoms at rest, so a negative one is in the gap and a positive one in the band. That edge is at Γ, from a 2×2×2 mesh. Electrons that spread over more than a quarter of the atoms are the band's, and give no value. Atoms' shares and charges, lengths and harmonic wavenumbers are r²SCAN's. A free energy adds the ideal gas and three modes for each atom that comes or goes, and no other change in the film's vibrations or edges. To see whether the glass itself had relaxed, each full shell's form was undone, with any missing O put back in the best of up to 25 holes. A form one hop away wasn't, and may include such a gain. It's the end of one of the lowest few hops, and others may end lower. In, Ga and Zn count as bonded to O within 2.65, 2.35 and 2.5 Å, and to H within 2.45, 2.2 and 2.25. A bond to O is broken or made if it passes that by 0.15 Å on both sides. Coordinates are in Å from the O, the vacant site, the H or the middle of two H.", "film's_making": "The film is modelled by 8 cubic, periodic and stoichiometric cells of 180 atoms, with no surface and no hydrogen of their own. A learned potential cooled each from a melt, at 10 K/ps from 1,900 to 700 K, at no pressure. r²SCAN relaxed the cells to zero pressure, though a cube keeps a shear stress of about 1 GPa, and aged them: it put a vacancy (neutral, and +2) or a proton at each O, or a hydride beside each metal atom, relaxed, undid that and relaxed again, and kept any form that was over 0.04 eV lower with no O–O or metal–metal bond. A wider search can still find lower ones. A sputtered or ALD film isn't made so, and its structure may differ.", "known_errors": "At 34 sites r²SCAN's search was repeated with twice the effort and another seed. Of their 60 forms, 49 kept their energy within 0.05 eV. Seven came out lower, by up to 0.4 eV (about 30% of r²SCAN's gap), and four higher, by up to 0.75. Forms in five compositions were relaxed again in cells eight times as large, in r²SCAN at the lower cutoff and with no new search. Some bare vacancies then gave their electrons to the band, and fell by 0.4 to 1.5 eV (30% of r²SCAN's gap or more), so the small cell can hold forms that a film wouldn't. They were all three neutral ones whose filled level lay within 0.3 eV of the conduction edge, three of 13 from there to 0.7, and seven of nine at +1 within 0.6, but none of 13 deeper forms. With electrons kept at the defect, 39 levels moved by 0.05 eV (root mean square; 4% of that gap), and 81 formation energies by 0.06, but 20 others, in which more than five atoms move over 0.5 Å, by 0.18 (15%). At the same structures, 16 r²SCAN levels differed in VASP by 0.04 eV, and 40 formation energies by 0.07 (root mean squares; 3 and 5% of the gap). From each method's conduction edge, 29 levels lay on average 0.57 eV higher in r²SCAN than in the RPA with G₀W₀'s edge, and 0.40 higher in HSE06 (19 and 14% of G₀W₀'s gap). DD-PBE0's and HISS's differed from the RPA's by 2 and 5% of it (root mean squares), though their gaps are 17% wider.", "lab_check": "We found no measured thermodynamic level or formation energy of this defect in an amorphous film, so those and their trends with composition are unchecked. HSE06's gap of amorphous InGaZnO₄ is 21% under measured ones, and DD-PBE0's and HISS's are 8 to 9% over.", "cell": {"atoms": "In48 Ga24 O108", "side_Å": 13.19, "film's_density_g/cm³": 6.44}, "site": "cell 4, site 80 (In2Ga), an O that was chosen at random, apart from its cell's others", "that_O_in_the_perfect_film": {"its_metals_(and_how_many_O_each_has)": "Ga at 1.85 Å (4 O), In at 2.07 Å (6 O), In at 2.11 Å (6 O)", "Bader_charge_e": -1.3, "electron's_potential_energy_over_the_mean_at_O_eV": 0.09, "atoms_within_3.5_Å_xyz": "O 0.00 0.00 0.00; Ga 0.10 1.61 -0.91; In 1.71 -0.93 0.71; In -1.66 0.19 1.29; O -1.56 2.19 -0.14; O 0.69 -2.81 0.60; O 1.32 2.68 0.09; O 2.87 0.10 -0.86; O -2.84 -1.16 0.18; O 2.33 0.89 1.89; O 0.33 1.58 -2.72; O -0.64 1.14 2.91; O -1.39 -1.70 2.46; In -1.68 -2.85 0.65"}, "cell's_gap_eV": {"r²SCAN": 1.5, "HSE06": 2.51, "DD-PBE0": 3.29, "HISS": 3.47, "HSE06, relaxed": 2.59}, "calculated_static_permittivity_in_the_correction": 14.8, "charges": [{"charge": "+2", "starting_structures": "31, of which 1 went to another place or bonding", "hydrogen_is": "one H on metal and a hydroxyl", "hydrogen": [{"nearest_O_Å": 2.611, "its_metals": "Ga at 1.74 Å (3 O), In at 2.08 Å (5 O), In at 2.34 Å (5 O)", "other_H_Å": 2.716, "Bader_charge_e": -0.5}, {"nearest_O_Å": 0.967, "next_O_Å": 2.36, "between_those_O_Å": 2.77, "nearest_O's_metals": "Ga at 2.18 Å (6 O), In at 2.22 Å (5 O), In at 2.45 Å (6 O)", "other_H_Å": 2.716, "Bader_charge_e": 0.56}], "from_the_chosen_site_Å": 1.36, "film's_change": {"furthest_move": "O by 0.34 Å"}, "atoms_within_3.5_Å_xyz": "H -0.32 1.05 0.80; H 0.32 -1.05 -0.80; In 1.27 0.02 1.66; O 0.94 -1.68 -1.20; O 0.14 -1.75 1.44; O 2.32 1.04 0.07; Ga -0.36 2.55 -0.06; O -0.18 2.38 -1.84; O -3.09 -0.12 0.85; Ga 1.67 -2.80 0.52; In -2.24 -1.92 1.49; In -2.23 1.17 2.15; O 2.87 -1.36 1.04; O -2.33 -2.36 -0.62; In 2.11 -0.45 -2.64", "H's_wavenumbers_cm⁻¹": [3732, 1321, 921, 796, 706, 673], "formation_energy_eV": {"r²SCAN": 2.56, "HSE06": 2.66, "DD-PBE0": 3.35, "HISS": 3.6, "HSE06, relaxed": 2.77}, "of_which_the_images'_correction_in_r²SCAN_eV": 0.35, "to_add_for_a_free_energy_eV": {"for its O, against 0.2 bar of O₂": {"100 °C": -0.4}, "for its H, against 0.05 bar of H₂": {"100 °C": 0.74}, "note": "Those two gases can't be in equilibrium together. In H₂, water sets a far lower potential for O, which wasn't calculated."}}, {"charge": "+1", "starting_structures": "2, of which 1 trapped their charge elsewhere in the film and 1 gave electrons to the conduction band", "no_form": "r²SCAN found none here, and the hybrids weren't tried."}, {"charge": "0", "starting_structures": "39", "hydrogen_is": "two H on metals", "hydrogen": [{"nearest_O_Å": 2.436, "its_metals": "In at 1.72 Å (4 O)", "other_H_Å": 2.633, "Bader_charge_e": -0.33}, {"nearest_O_Å": 2.669, "its_metals": "Ga at 1.65 Å (3 O), In at 2.03 Å (4 O)", "other_H_Å": 2.633, "Bader_charge_e": -0.48}], "from_the_chosen_site_Å": 0.68, "film's_change": {"furthest_move": "O by 2.75 Å", "move_over_0.5_Å": "4 O and 1 In", "bonds_broken": "6 In–O and 1 Ga–O", "bonds_made": "6 In–O and 1 Ga–O"}, "atoms_within_3.5_Å_xyz": "H -0.15 0.25 1.28; H 0.15 -0.25 -1.28; In -1.76 0.04 0.71; In 1.56 -1.16 -0.15; Ga 0.05 1.33 -1.73; O 2.27 0.40 1.04; O -1.59 1.80 -0.89; O 1.31 2.36 -0.91; O 0.44 -2.91 0.00; O -2.67 -1.24 -0.63; O 2.78 -0.22 -1.71; O -1.96 -1.93 1.86", "H's_wavenumbers_cm⁻¹": [1794, 1582, 899, 796, 570, 402], "formation_energy_eV": {"r²SCAN": 3.89, "HSE06": 3.69, "DD-PBE0": 3.69, "HISS": 3.84}, "to_add_for_a_free_energy_eV": {"for its O, against 0.2 bar of O₂": {"100 °C": -0.4}, "for its H, against 0.05 bar of H₂": {"100 °C": 0.6}, "note": "Those two gases can't be in equilibrium together. In H₂, water sets a far lower potential for O, which wasn't calculated."}}], "level_(+2/0)_from_the_conduction_edge_eV": {"r²SCAN": 0.67, "HSE06": 0.51, "DD-PBE0": 0.17, "HISS": 0.12}, "stable_charge_at_the_conduction_edge,_before_any_hop": {"r²SCAN": "+2", "HSE06": "+2", "DD-PBE0": "+2", "HISS": "+2"}, "those_methods_agree_on_it": true, "repeats": [{"method": "Exact exchange with RPA correlation in our DFT code, on r²SCAN's orbitals, with a screening cutoff of 200 eV and at the same k-point and structures. The program warns of so coarse a mesh, but in one InGaZnO₄ cell a 2×2×2 one moved a level and two barriers by under 0.01 eV (about 1% of a barrier). The gap and the edge are G₀W₀'s, on r²SCAN, with a 2×2×2 mesh and a screening cutoff of 100 eV, and the images' correction is r²SCAN's.", "cell's_gap_eV": 2.8, "level_(+2/0)_from_the_conduction_edge_eV": 0.05}], "notes": ["At charge 0, relaxing in HSE06 led to another structure, with a move of 0.8 Å, so that has no value.", "At charge 0, the film doesn't go back once the defect is undone, but in r²SCAN stays 0.07 eV over where it began."], "note_on_the_runs": "A run of rough relaxations has up to four, with the time of all and the steps of the longest.", "run_times": ["rough r²SCAN relaxations of a search, in our DFT code, 20 runs (180 to 181 atoms): 74 to 601 s each on 8 vCPUs (AMD EPYC).", "relaxations with a learned potential, and not DFT, 2 runs (181 atoms): 9 s each on one shared H100.", "rough r²SCAN relaxations of a search, in our DFT code, 9 runs (180 to 181 atoms): 88 to 1,621 s each on 4 vCPUs (AMD EPYC, Intel Xeon).", "r²SCAN relaxation and single point, in our DFT code, 3 runs (180 to 181 atoms): 170 to 184 s each on 8 vCPUs (AMD EPYC).", "single points in HSE06, DD-PBE0, HISS, with the search for lower states, in our DFT code, 2 runs (181 atoms): 41 to 45 s each on one H100.", "HSE06 relaxation and single point, in our DFT code, 2 runs (181 atoms): 28 to 31 s each on one H100.", "r²SCAN force constants by finite differences, in our DFT code, 3 runs (180 to 181 atoms): 190 to 727 s each on 8 vCPUs (AMD EPYC, Intel Xeon).", "the molecule O₂ in each method, in our DFT code (2 atoms): 82 s on one H200.", "the molecule H₂ in each method, in our DFT code (2 atoms): 61 s on one H200.", "single point with r²SCAN, then GW, in our DFT code (180 atoms): 40 s on one H200.", "single point with r²SCAN, then the RPA, in our DFT code, 2 runs (181 atoms): 327 to 330 s each on one H100.", "rough r²SCAN relaxations of a search, in our DFT code (180 atoms): 8 s on one H200.", "r²SCAN relaxation and single point, in our DFT code (180 atoms): 13 s on one H200.", "single points in HSE06, DD-PBE0, HISS, with the search for lower states, in our DFT code (180 atoms): 53 s on one H200.", "HSE06 relaxation and single point, in our DFT code (180 atoms): 27 s on one H200.", "single points in r²SCAN, HSE06, DD-PBE0, HISS, with the search for lower states, in our DFT code (180 atoms): 131 s on one H200.", "single points in HSE06, with the search for lower states, in our DFT code (180 atoms): 43 s on one H200."]}